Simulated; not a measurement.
{"formula": "Sr3GeO", "space_group": "Pnma", "property": "large polarons", "method": {"name": "r²SCAN+rVV10, by Fröhlich's model and Feynman's solution of it, from the band masses, the Born charges and the vibrations at Γ, with the response to a field in r²SCAN", "program": "dft", "known_error": "In our tests on six simple semiconductors and halides, the electrons' coupling lay within 20% of the value that follows from measurements in five (listed by Devreese, arXiv:cond-mat/0004497) and was half of it in CuCl (whose measured phonon we took from memory), and holes, edges of d or f bands and compounds of Pb, Bi or Po weren't tested."}, "notes": ["Masses are in electron masses, at the polar phonons' energy from each band edge, and α is the Fröhlich coupling. The model leaves out short-range forces, which can trap a carrier whatever its α."], "caution": "Some of these results are doubtful; see the notes after them.", "structure": {"cell": {"a": 7.109, "b": 10.06, "c": 7.109}, "sites": [["Sr", "4c", 0.0073, 0.25, 0.0575], ["Sr", "8d", 0.2234, 0.0297, 0.7231], ["Ge", "4c", 0.4805, 0.25, -0.0046], ["O", "4a", 0, 0, 0]], "relaxed_in": "r²SCAN+rVV10", "starting_structure": "a measured one from the Crystallography Open Database"}, "values": {"electron_frohlich_coupling": 0.524, "electron_polaron_binding_meV": 13, "electron_polaron_mass_m_e": 0.22, "hole_frohlich_coupling": 0.558, "hole_polaron_binding_meV": 14, "hole_polaron_mass_m_e": 0.27, "mean_longitudinal_polar_phonon_meV": 25}, "ground_state": {"method": "r²SCAN+rVV10", "program": "dft", "energy_above_hull_meV_per_atom": 0, "magnetic_order": "none"}, "notes_on_the_results": {"notes": ["ε∞ is 11.44 and ε₀ is 26.1, and 1/ε∞ − 1/ε₀, as a mean over directions, is 0.0491. The longitudinal polar modes that screen most lie between 16 and 39 meV.", "Electrons, at Γ: the conductivity mass is 0.19, and α uses ⟨√m⟩² = 0.20. Summed over the polar modes, α is 0.52, and with a mean phonon of 25 meV the length √(ħ/2mω) is 27.3 Å. The polaron is bound by 13.3 meV, and its mass is 0.22. With the band's anisotropy, the coupling adds to the polaron's mass, to first order, as α = 0.62 would in a round band. By direction and band, the masses run from about 0.089 to 0.47 or more, so one mass stands for them only roughly.", "Holes, at Γ: the conductivity mass is 0.24, and α uses ⟨√m⟩² = 0.23, over 2 bands. Summed over the polar modes, α is 0.56, and with a mean phonon of 25 meV the length √(ħ/2mω) is 25.7 Å. The polaron is bound by 14.2 meV, and its mass is 0.27. With the band's anisotropy, the coupling adds to the polaron's mass, to first order, as α = 0.66 would in a round band. By direction and band, the masses run from about 0.091 to 0.71 or more, so one mass stands for them only roughly.", "Each band within 0.12 eV of an edge is calculated out to 0.4 Å⁻¹ from it, and interpolated smoothly between the calculated directions. The conductivity mass is from the carriers' mean squared speed in those bands, by Boltzmann's weights. Their kT is set to two fifths of the phonons' energy, so that a parabolic band's current would be carried at that energy.", "For the coupling and the range of masses, a band is taken as a parabola in each direction, which understates α and the polaron's mass where it flattens further out. Where it doesn't reach the phonons' energy, the parabola is fitted where it comes nearest to that, and is rough. In the coupling, a split-off band counts by its Boltzmann factor at 300 K, or is left out if it's over 0.04 eV away and flat in some direction. A polaron's mass is the conductivity mass times the factor that Feynman's whole solution gives for the ellipsoid that best fits its band.", "With so narrow a calculated gap, ε∞ and a light band's mass can be far off, and the polarons' values with them.", "The remaining notes are on the crystal's structure and ground state.", "At its size, the gap in r²SCAN+rVV10 is typically 20 to 40% too narrow, by our tests, and can be under half the real one."]}, "run_times": {"this_property": ["r²SCAN+rVV10 finite-difference Γ-point phonons with their ground state (20 atoms, 72 k-points): 12 min on 16 vCPUs (AMD EPYC).", "r²SCAN DFPT permittivity and Born charges with their ground state, 2 runs (20 atoms): 13 min (72 k-points, 480-point k-mesh for the field's response in a reduced basis) and 32 min (294 k-points, 1,960-point k-mesh for the field's response in a reduced basis) on 32 vCPUs (Intel Xeon).", "r²SCAN+rVV10 single point with band energies (20 atoms, 54 k-points, bands at 56 k-points): 24 s on 16 vCPUs (AMD EPYC).", "Together these used 27 vCPU-hours."]}}